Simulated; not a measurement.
{"formula": "Bi2Te2S", "space_group": "P2_1/m", "property": "effective masses", "method": {"name": "r²SCAN+rVV10 without spin–orbit coupling or phonons, as the bare bands' conductivity masses, averaged over each edge's carriers at 300 K", "program": "The DFT code and BoltzTraP2 26.3.1", "known_error": "In our tests on two lead chalcogenides, of whose gaps spin–orbit coupling takes much, masses without it were about four times the measured ones or more."}, "notes": ["A carrier's mass is the harmonic mean over directions.", "The distance to the next band is the least at one k-point, among the states within 0.1 eV of the edge.", "Coordinates of k are in the reciprocal axes of the conventional cell.", "The remaining notes are on the crystal's structure and ground state.", "The ground state's two gaps alone don't show whether spin–orbit coupling has inverted the bands.", "Without spin–orbit coupling, the gap in r²SCAN+rVV10 of a compound of Pb, Bi or Po can be far wider than the real one, as it is in PbTe and Bi₂Te₃.", "With spin–orbit coupling a gap in r²SCAN+rVV10 is usually too narrow, unless the bands are inverted, so it needn't be nearer the real one than the gap without."], "caution": "Some of these results are doubtful; see the notes after them.", "structure": {"cell": {"a": 6.237, "b": 4.355, "c": 12.187, "beta": 101.94}, "sites": [["Bi", "2e", 0.0998, 0.25, 0.1448], ["Bi", "2e", 0.2817, 0.25, 0.5925], ["Te", "2e", 0.6317, 0.25, 0.2312], ["Te", "2e", 0.8039, 0.25, 0.6124], ["S", "2e", 0.7722, 0.25, 0.9571]], "relaxed_in": "r²SCAN+rVV10", "starting_structure": "a calculated one from the Alexandria database"}, "values": {"electron_mass_mₑ": 0.14, "electron_masses_by_direction_mₑ": {"along a": 0.049, "along b": 0.67, "normal to the ab plane": 16}, "electron_density_of_states_mass_mₑ": 0.94, "effective_density_of_conduction_states_at_300_K_per_cm3": 2.3e+19, "conduction_bottom_at": "near k = (0.5, 0.45, −0.48)", "distance_to_the_next_conduction_band_eV": 0.0, "hole_mass_mₑ": 0.88, "hole_masses_by_direction_mₑ": {"along b": 0.5, "at 12° from the normal to the ab plane": 1.3, "at 12° from a": 1.6}, "hole_density_of_states_mass_mₑ": 1.6, "effective_density_of_valence_states_at_300_K_per_cm3": 5.3e+19, "valence_top_at": "near k = (0, 0.1, 0)", "distance_to_the_next_valence_band_eV": 0.04}, "ground_state": {"method": "r²SCAN+rVV10", "program": "dft", "energy_above_hull_meV_per_atom": 95, "magnetic_order": "none"}, "notes_on_the_results": {"notes": ["Spin–orbit coupling, which is left out, takes much of HSE06's gap, so the real masses may be far from these, and even several times lighter.", "Spin–orbit coupling may invert these bands, which would make these masses false.", "The remaining notes are on the crystal's structure and ground state.", "Started from a learned potential's guess instead, DFT relaxes the crystal into another form, with space group P2_1/m and 34.35 Å³ per atom, which is 41 meV per atom lower.", "The crystal lies 95 meV per atom above another structure of this formula, a measured one (COD 9012420) in space group R-3m."]}, "run_times": {"this_property": ["r²SCAN+rVV10 single point with band energies, 6 runs (10 atoms, 80 k-points): from 9 s (bands at 56 k-points) to 23 s (bands at 277 k-points) on 16 vCPUs (AMD EPYC), summing to 1.7 min.", "r²SCAN+rVV10 single point with band energies (10 atoms, 80 k-points, bands at 2 k-points): 16 s on 4 vCPUs (AMD EPYC).", "BoltzTraP2, band interpolation and Boltzmann transport (10 atoms, 5 bands, 742 irreducible k-points): 22 s on 4 vCPUs (AMD EPYC).", "Together these used 29 vCPU-minutes."]}}